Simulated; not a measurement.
{"formula": "Ta5B6", "space_group": "Cmmm", "property": "surface energy and work function", "of": {"face": "(0 1 0)", "termination": "B, with Ta at 0.73 Å, Ta at 2.55 Å, B at 3.27 Å and B at 4.24 Å beneath it as cut"}, "method": {"name": "r²SCAN on a slab", "program": "dft", "known_error": "In our r²SCAN tests, work functions were 0.2 eV too low on average and up to 0.7 (37 faces of 16 crystals), and five elements' mean surface energies within 21% of measurement; compounds' are untested."}, "notes": ["The surface stress is rough: in our test on one face of a metal, it went from 0.8 to 1.9 N/m with the mesh and the thickness.", "The cut breaks 38.7 Ta–B (2.43 Å), 19.4 B–B (1.89 Å) and 19.4 Ta–Ta (2.97 Å) bonds per nm², for the two new faces together.", "The slab is bare and stoichiometric. A learned potential (PET-OMat) chose its cut and starting positions, from which r²SCAN relaxed it. A reconstruction may have been missed, and no other thickness was tried.", "The values leave out spin–orbit coupling."], "structure": {"cell": {"a": 3.144, "b": 22.656, "c": 3.286}, "sites": [["Ta", "2a", 0, 0, 0], ["Ta", "4i", 0, 0.3857, 0], ["Ta", "4j", 0, 0.1944, 0.5], ["B", "4i", 0, 0.2733, 0], ["B", "4j", 0, 0.0825, 0.5], ["B", "4j", 0, 0.4604, 0.5]], "relaxed_in": "r²SCAN", "starting_structure": "a measured one from the Crystallography Open Database", "slab": {"atoms": 11, "thickness_A": 11.3, "surface_cell": {"a": 3.14, "b": 3.29, "gamma": 90.0}}}, "values": {"surface_energy_J_per_m2": 3.26, "work_function_eV": 4.89, "tensile_surface_stress_averaged_over_directions_N_per_m": 4.1, "outer_atoms_move_out_from_slab_middle_A": {"B": -0.21}}, "ground_state": {"method": "r²SCAN", "program": "dft", "energy_above_hull_meV_per_atom": 0, "magnetic_order": "none"}, "run_times": {"this_property": ["The learned potential PET-OMat, screening and relaxations of candidate slabs, 3 runs (at most 112 atoms): from 43 s (1 face) to 6.0 min (15 faces) on 16 vCPUs (AMD EPYC), summing to 8.2 min.", "r²SCAN relaxation in a fixed cell, 3 runs (cell with vacuum): from 14 s (11 atoms, 132 k-points, 6 steps) to 14 min (55 atoms, 32 k-points, 7 steps) on 16 vCPUs, summing to 18 min.", "r²SCAN single point, 5 runs: from 10 s (11 atoms, 1,836 k-points) to 89 s (44 atoms, 90 k-points, cell with vacuum) on 16 vCPUs (AMD EPYC), summing to 3.3 min.", "r²SCAN single point (11 atoms, 306 k-points, cell with vacuum): 23 s on 4 vCPUs (AMD EPYC).", "Together these used 7.8 vCPU-hours.", "These runs were for 3 cuts of its faces together."]}}